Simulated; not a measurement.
{"formula": "SnSe", "space_group": "P6_3/mmc", "property": "band gap", "method": {"name": "HSE06, without phonons or spin–orbit coupling, but for the values that name the coupling", "program": "dft", "known_error": "In our tests HSE06 closed several narrow gaps, of up to 0.3 eV, and an optical one of 0.75 eV. A zero can also be false where the real crystal has a lower symmetry."}, "notes": ["The calculation keeps the crystal's symmetry, so it could miss a gap that needs orbitals or charges to order, or atoms to pair."], "caution": "The crystal's structure or ground state is in some doubt; see the notes after the results.", "values": {"band_gap_eV": 0.0, "band_gap_with_spin_orbit_eV": 0.0}, "measured": ["Measured on SnSe (orthorhombic, Pnma): band gap 0.9 eV.", "Measured on SnSe (orthorhombic distorted rocksalt): band gap 0.9 eV.", "Measured on SnSe (orthorhombic Pnma layered): band gap 0.94 eV (powder, 300 K, diffuse reflectance)."], "structure": {"cell": {"a": 4.082, "c": 7.519}, "sites": [["Sn", "2a", 0, 0, 0], ["Se", "2c", "1/3", "2/3", 0.25]], "relaxed_in": "r²SCAN+rVV10", "starting_structure": "a calculated one from the Alexandria database"}, "ground_state": {"method": "r²SCAN+rVV10", "program": "dft", "energy_above_hull_meV_per_atom": 117, "band_gap_eV": 0.0, "band_gap_with_spin_orbit_eV": 0.0, "magnetic_order": "none"}, "notes_on_the_results": {"notes": ["When HSE06 is made self-consistent with spin–orbit coupling, there is still no gap.", "The remaining notes are on the crystal's structure and ground state.", "The crystal lies 117 meV per atom above another structure of this formula, one from the Materials Project in space group Pnma."]}, "run_times": {"this_property": ["HSE06 single point with band energies (4 atoms, 196 k-points, bands at 4 k-points): 13 s on 16 vCPUs (Intel Xeon).", "r²SCAN+SOC single point with band energies (4 atoms, 320 k-points, with a search for the band edges over many further k-points): 8 s on 16 vCPUs (Intel Xeon).", "HSE06+SOC single point with band energies (4 atoms, 196 k-points, bands at 4 k-points): 69 s on 16 vCPUs (Intel Xeon).", "r²SCAN single point, 2 runs (4 atoms): 3 s (108 k-points) and 12 s (2,304 k-points) on 4 vCPUs (Intel Xeon).", "r²SCAN single point with band energies (4 atoms, 600 k-points, bands at 168 k-points): 8 s on 4 vCPUs (Intel Xeon).", "Together these used 26 vCPU-minutes."]}}